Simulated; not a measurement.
{"formula": "Ba2YCu5S6", "space_group": "C2/m", "property": "relaxed structure and formation energy", "method": {"name": "r²SCAN", "program": "dft", "known_error": "On compounds other than oxides and halides in our tests, it missed measured formation enthalpies by 0.06 eV per atom and volumes by 1.6% on average. Its competing phases and elements may have used any of our builds. Put on one zero, their energies agreed within 0.13 meV per atom in nine of ten, but about one magnetic run in fifty ended in another state."}, "notes": ["A learned potential took the relaxation's first steps, and DFT finished it. No distortion of lower symmetry was looked for, except any that an order of spins or orbitals brings, so the crystal may be unstable against one.", "The hull is built from a list of measured and predicted phases of these elements, in the same method. Most of those were relaxed by a learned potential and then loosely by DFT, which in a few left the potential's cell as it was.", "In our tests the cohesive energies of 22 transition metals missed by 0.4 eV per atom on average, and a compound carries its elements' errors in proportion.", "A label such as Cu1 counts that element's sites, in the structure's order.", "The formation energy is relative to bcc Ba, hcp Y (ferromagnetic in r²SCAN, unlike the real metal; the moments lower that metal by about 40 meV per Y atom), fcc Cu and orthorhombic S₈.", "Our list of phases has no other structure of this formula, so none was compared.", "r²SCAN puts Cu's and Ag's filled d levels too high, so such a compound's gap is typically 0.6 to 1.1 eV too narrow, and can close."], "structure": {"cell": {"a": 13.781, "b": 4.022, "c": 10.189, "beta": 91.82}, "sites": [["Ba", "4i", 0.2597, 0, 0.7712], ["Y", "2a", 0, 0, 0], ["Cu", "2d", 0, 0.5, 0.5], ["Cu", "4i", 0.114, 0, 0.4717], ["Cu", "4i", 0.4697, 0, 0.2486], ["S", "4i", 0.0633, 0, 0.2559], ["S", "4i", 0.3498, 0, 0.427], ["S", "4i", 0.3708, 0, 0.0586]], "relaxed_in": "r²SCAN", "before_relaxation": {"source": "a guess, made by putting other elements into another crystal's structure, and relaxing or resizing it with learned potentials", "space_group": "C2/m", "cell": {"a": 13.831, "b": 4.008, "c": 10.195, "beta": 92.18}, "sites": [["Ba", "4i", 0.2593, 0, 0.7723], ["Y", "2a", 0, 0, 0], ["Cu", "2d", 0, 0.5, 0.5], ["Cu", "4i", 0.1151, 0, 0.474], ["Cu", "4i", 0.47, 0, 0.2487], ["S", "4i", 0.0636, 0, 0.2577], ["S", "4i", 0.3504, 0, 0.424], ["S", "4i", 0.3712, 0, 0.0578]]}}, "values": {"formation_energy_eV_per_atom": -1.304, "energy_above_hull_meV_per_atom": 5, "cohesive_energy_eV_per_atom": 4.55, "band_gap_eV": 1.1, "gap_is_direct": false, "least_direct_gap_eV": 1.29, "density_g_per_cm3": 5.14, "volume_Å3_per_atom": 20.16, "magnetic_order": "none", "dimensions_of_bonding": 3, "is_polar": false, "nearest_neighbours_Å": {"Cu–S": 2.18, "Y–S": 2.72, "Ba–S": 3.18}, "neighbours": {"Ba": "8 S (7 at 3.18 to 3.26 and 1 at 3.76 Å) and 6 Cu at 3.60 to 3.75 Å [1 more S at 4.45 Å]", "Y": "6 S (2 at 2.72 and 4 at 2.76 Å) and 4 Cu at 3.27 Å [YS₆ octahedron, angles 87 to 93°]", "Cu1": "2 S at 2.18 Å (180° apart) and 6 Cu (4 at 2.57 and 2 at 2.58 Å)", "Cu2": "3 S (1 at 2.29 and 2 at 2.31 Å) and 2 Cu at 2.57 Å [CuS₃, flat, with angles of 119 and 121°]", "Cu3": "4 S (1 at 2.33, 2 at 2.39 and 1 at 2.50 Å), 1 Cu at 2.58 Å and 2 Y at 3.27 Å [CuS₄ tetrahedron, angles 103 to 115°]", "S1": "3 Cu (1 at 2.29 and 2 at 2.39 Å), 1 Y at 2.72 Å and 2 Ba at 3.18 Å", "S2": "4 Cu (1 at 2.18, 2 at 2.31 and 1 at 2.50 Å) and 3 Ba (2 at 3.20 and 1 at 3.76 Å)", "S3": "1 Cu at 2.33 Å, 2 Y at 2.76 Å and 3 Ba (2 at 3.24 and 1 at 3.26 Å)"}, "lowest_mixture_of_other_formulas": [{"formula": "BaCu3S3", "space_group": "Pm-3n", "share_of_atoms": 0.5, "formation_energy_eV_per_atom": -0.911, "structure_is_from": "Alexandria"}, {"formula": "BaYCuS3", "space_group": "Cmcm", "share_of_atoms": 0.429, "formation_energy_eV_per_atom": -1.99, "structure_is_from": "the Materials Project"}, {"formula": "Cu", "share_of_atoms": 0.071}], "energy_above_that_mixture_meV_per_atom": 5}, "notes_on_the_results": {"notes": ["Through its 8 S, Ba shares faces with 2 Ba, edges with 4 Ba, 3 Y and 6 Cu, and corners with 2 Y and 9 Cu. Through its 6 S, Y shares edges with 6 Ba, 2 Y and 4 Cu, and corners with 4 Ba and 2 Cu. Through its 2 S, Cu1 shares corners with 6 Ba and 6 Cu (Cu–S–Cu 67 to 70°). Through its 3 S, Cu2 shares edges with 3 Ba, and corners with 2 Ba, 1 Y and 8 Cu (Cu–S–Cu 70 to 121°). Through its 4 S, Cu3 shares edges with 3 Ba and 2 Y, and corners with 4 Ba and 7 Cu (Cu–S–Cu 67 to 115°).", "The relaxed crystal is itself among the listed phases, one built by analogy with a form of Ba₂YAg₅S₆.", "No moments survive from a start with parallel spins.", "The band gap is indirect, from Γ to the zone-boundary point k = (1, 0, −0.5). The least direct gap lies at a point near k = (0.84, 0, −0.02). Here k is in the reciprocal axes of the conventional cell."]}, "run_times": {"relaxation_and_ground_state": ["The learned potential PET-MAD, first guess at the structure, which DFT may not use (14 atoms): 11 s on 4 vCPUs (AMD EPYC).", "r²SCAN single point, 2 runs (14 atoms): 19 s (40 k-points, spin-polarised) and 25 s (144 k-points) on 4 vCPUs (AMD EPYC).", "r²SCAN relaxation (14 atoms, 40 k-points, 4 steps): 8 s on 16 vCPUs (AMD EPYC).", "r²SCAN single point with band energies (14 atoms, 40 k-points, bands at 77 k-points): 12 s on 16 vCPUs (AMD EPYC).", "r²SCAN single point with band energies, 2 runs (14 atoms, 40 k-points): 14 s (bands at 10 k-points) and 21 s (bands at 36 k-points) on 4 vCPUs (AMD EPYC).", "Together these used 11 vCPU-minutes."]}}